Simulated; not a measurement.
{"formula": "TiNi4Pt", "space_group": "P6/mmm", "property": "magnetic ground state among collinear orders", "method": {"name": "r²SCAN", "program": "dft", "known_error": "On metals of V to Ni other than oxides and halides in our tests, it told rightly whether a magnet has a net moment or is an antiferromagnet in 82 of 96, made strong magnets' net moments 14% too large on average, and gave moments to 13 of 22 that have no magnetic order. Its competing phases and elements may have used any of our builds. Put on one zero, their energies agreed within 0.13 meV per atom in nine of ten, but about one magnetic run in fifty ended in another state."}, "notes": ["The moments are spins alone, and a site's is that within a sphere whose radius is about 0.4 of its atom's shortest bond.", "The values with spin–orbit coupling rest on a further run, with no atom moved and the spins started along c. All the others leave it out.", "Plain r²SCAN's moments in the antiferromagnetic metals that we tested were about right where the measured ones are large, but 1 to 2 μB too high where those are about 2 μB or less. Plain r²SCAN also gives moments, small or large, to many metals that have no magnetic order."], "caution": "Some of these results are doubtful; see the notes after them.", "structure": {"cell": {"a": 4.055, "c": 5.085}, "sites": [["Ti", "1a", 0, 0, 0], ["Ni", "4h", "1/3", "2/3", 0.2529], ["Pt", "1b", 0, 0, 0.5]], "relaxed_in": "r²SCAN", "starting_structure": "a calculated one from the Alexandria database"}, "values": {"magnetic_order": "antiferromagnetic", "kind_of_order_is_decided_in_this_method": false, "net_moment_μB_per_formula_unit": 0.0, "site_moments_μB": {"Ni": [0.5, -0.5]}, "with_spin_orbit": {"sizes_of_spin_moments_μB": {"Ni": 0.47}}, "without_it_on_the_same_k_points": {"sizes_of_spin_moments_μB": {"Ni": 0.49}}, "list_of_orders": [{"order": "the ground state's order (spins opposed in all of the Ni–Ni pairs at 2.51 Å and all at 2.56 Å)", "energy_meV_per_magnetic_atom": -0.5}, {"order": "parallel spins on Ni with Ti opposed (0.3 μB on Ni)", "energy_meV_per_magnetic_atom": 0}, {"order": "no moments", "energy_meV_per_magnetic_atom": 4.8}, {"order": "spins opposed in none of the Ni–Ni pairs at 2.51 Å and all at 2.56 Å", "energy_meV_per_magnetic_atom": 8.2}]}, "ground_state": {"method": "r²SCAN", "program": "dft", "energy_above_hull_meV_per_atom": 100}, "notes_on_the_results": {"notes": ["By their coarse meshes of k-points, the list's energies can be several meV off.", "The magnetic order is undecided, since the lowest states are too close to rank with confidence. One of them has a net moment of 0.8 μB per formula unit, and the values are for another. Spins are parallel out to 2.34 Å, and opposed in all of the Ni–Ni pairs at 2.51 Å and in all at 2.57 Å. The spins form alternating (001) layers, 2.6 Å apart. DFT often gives a metal weak moments that the real one lacks, so this one's may not be real.", "This is the lowest state found from 18 collinear starts. The list's distances and energies, per Ni, are from rougher runs with fewer k-points, on the structure relaxed from parallel spins. With the two compared states relaxed and with the full k-points, this state lies 0.6 meV per Ni below parallel spins."]}}